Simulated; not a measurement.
{"property": "adsorption energy", "adsorbate": "C3H8", "adsorbate_name": "propane", "adsorbate_formula": "C3H8", "surface": "bare Cu(111)", "series": ["Adsorption of the straight alkanes on bare Cu(111), changing the chain's length", "Adsorption of C3H8 on the metals, nitrides and oxides that meet in selective deposition, changing the surface"], "definition": "The energy of the slab with one adsorbate, less those of the relaxed clean slab and the free adsorbate, so that a negative one means binding. It has no zero-point, thermal or spin–orbit term.", "method": "Plane-wave PAW DFT, with a dipole correction and Gaussian smearing of 0.2 eV, extrapolated to none. r²SCAN+rVV10 relaxed the slabs at a cutoff of 570 eV with a shifted 2×2 mesh, and their energies are single points with a shifted 4×4 mesh. rev-vdW-DF2 and vdW-DF2 each relaxed the lowest structure and its references again, with no search of its own (so a looser form may be lower in it) and with the slab scaled to its own lattice, at 510 eV (570 for vdW-DF2). The free adsorbate is in a box, at Γ with 0.01 eV of smearing, relaxed from a conformer that the learned potential OrbMol chose. The DFT code's cutoffs are the middle of a smooth edge, and its single points have its search for lower electronic states. The slab's runs have no spin.", "slab": "The slab was cut from the bulk crystal, with 4 atomic layers. The lowest 2 are held at the bulk's places. Its cell has 64 Cu, and one adsorbate on one side, which is 1.14 per nm².", "search": "The learned potential PET-MAD with D3 and another learned potential proposed poses from 240 starts and 48 further moves. DFT took a few steps in 10 trials, and went on to relax 4. The search was for the whole molecule, and didn't look for its reactions, whose products may lie much lower. Starts were put in contact, so a barrier may lie between the gas and a structure here.", "known_errors": "Against 16 measured energies of NH₃ and small organic molecules on Cu, Ag, Au and Pt, r²SCAN+rVV10 failed our check. It missed them by 0.22 eV on average (31% of their mean), always binding too strongly, and changes between like cases by 0.22 eV (42%). The other methods' errors in the energies were 11% in rev-vdW-DF2, 34% in vdW-DF2 and 55% in RPBE (4 cases). Against the RPA on its own structures, on Cu, Ru, Mo and TiN, r²SCAN+rVV10 bound molecules more strongly by 0.42 eV on average (44%, in 38 cases), and atoms and radicals by 0.45 eV (12%, in 17). rev-vdW-DF2 did so by 21% and 13%. In 70 random cases, two searches that were at least as thorough as this one differed by over 0.05 eV in five (by up to 1.2 eV, or about 50%), and in a sixth only one of them found a minimum with the molecule whole. So a lower structure is missed in a few per cent or more. In 25 cases, 1.3 to 2 times the area moved the energy by 0.02 eV on average (1%), and 0.19 at most. On ten metallic faces two more held layers moved CO's and O's energies by 0.06 eV on average (2%), and by 0.13 at most.", "adsorption_energy_eV": {"r²SCAN+rVV10": -0.4, "rev-vdW-DF2": -0.3, "vdW-DF2": -0.28}, "agreement": "The 3 functionals agree on the sign. They span 0.12 eV, or 30% of r²SCAN+rVV10's value.", "in_r²SCAN+rVV10": {"geometry": {"about": "A bond here is a distance within 0.4 Å of the sum of two covalent radii, or 0.3 Å with H, and a partial one within about 0.7 Å.", "binding": "Its H is near enough to the surface's Cu for a long or partial bond.", "bonds_to_the_surface": {"adsorbate H (which had bonds to 1 C) to surface Cu": {"ang": [2.23], "bond_index_ICOBI": [0.02]}}, "height_of_its_lowest_C_over_the_outermost_Cu_ang": 3.21, "its_most_changed_bonds_free_and_adsorbed_ang": {"C–H": [[1.094, 1.108], [1.093, 1.099], [1.093, 1.099], [1.091, 1.093]]}, "largest_move_in_the_slab_but_for_H_ang": {"Cu": 0.01}, "shortest_distance_to_its_periodic_images_ang": 5.74}, "parts_of_the_energy_eV": {"straining_the_slab": 0.0, "straining_the_adsorbate": 0.01, "between_its_periodic_images_without_the_slab": 0.0, "joining_the_two_in_those_shapes": -0.41}, "rVV10's_term_within_the_whole_eV": -0.27, "bader_charges_e": {"net_on_the_adsorbate's_atoms": -0.04, "at_its_closest_bonds_before_and_after": {"adsorbate H (which had bonds to 1 C)": [-0.03, -0.05], "surface Cu": [-0.03, 0.01]}}, "dipole_of_the_free_adsorbate_debye": 0.09, "work_function_clean_and_covered_eV": [4.93, 4.52], "d_band_centre_of_the_clean_site_from_the_fermi_level_eV": {"Cu": -2.6}, "structure": {"about": "In Å, from the slab's nearest atom, with z along the outward normal.", "cell_ang": [[10.07, 0.0, 0.0], [-5.035, 8.721, 0.0], [0.0, 0.0, 27.0]], "adsorbate": ["C -0.56 -1.77 3.31", "C -0.45 -0.26 3.20", "C -1.80 0.43 3.31", "H -0.96 -2.07 4.29", "H 0.41 -2.27 3.18", "H -1.24 -2.17 2.55", "H 0.24 0.12 3.95", "H 0.01 -0.01 2.23", "H -2.49 0.06 2.55", "H -1.71 1.51 3.17", "H -2.26 0.25 4.28"], "nearest_atoms_of_the_slab": ["Cu 0.00 0.00 0.00", "Cu -2.53 0.00 -0.01", "Cu -1.27 -2.19 -0.01", "Cu -1.27 2.19 -0.01", "Cu 1.26 -2.19 -0.01", "Cu 2.52 0.00 -0.01", "Cu 1.25 2.18 -0.01", "Cu -3.78 2.18 -0.01", "Cu 0.00 -4.37 -0.01", "Cu -2.52 -4.36 0.00", "Cu -3.78 -2.18 0.00", "Cu -5.04 0.00 0.00"]}}, "as_the_other_functionals_relaxed_it": {"rev-vdW-DF2": {"lattice_longer_by_percent": 1.3, "binding": "No atom of it is within bonding distance of the surface, and it has no ordinary hydrogen bond.", "distance_from_its_H_to_Cu_ang": 2.33}, "vdW-DF2": {"lattice_longer_by_percent": 5.4, "binding": "No atom of it is within bonding distance of the surface, and it has no ordinary hydrogen bond.", "distance_from_its_H_to_Cu_ang": 2.67}}, "orbital_levels_from_the_vacuum_eV": {"about": "An empty level within 1.2 eV of the vacuum is left out.", "r²SCAN+rVV10": {"free_adsorbate": {"highest_filled": -7.99}}}, "runs_below": "They are those on the slab with its adsorbate, and any that ran out of memory. The references' had like inputs, and are left out with their warnings. The first steps were stopped after six on purpose, which the DFT code can call a failure.", "run_times": ["relaxations with a learned potential, and not DFT (75 atoms): 14 s on one shared H100.", "search for poses with the learned potential PET-MAD-S 1.6.0 and D3 (75 atoms): 800 s on 16 vCPUs (AMD EPYC).", "r²SCAN+rVV10 first steps from several poses in the DFT code, 3 runs (75 atoms): 725 to 1,135 s each on 8 vCPUs (AMD EPYC, Intel Xeon).", "r²SCAN+rVV10 relaxation, 4 runs (75 atoms): 109 to 1,073 s each on 8 vCPUs (AMD EPYC, Intel Xeon).", "r²SCAN+rVV10 single point (75 atoms): 401 s on 16 vCPUs (AMD EPYC).", "rev-vdW-DF2 relaxation (75 atoms): 624 s on 8 vCPUs (AMD EPYC).", "rev-vdW-DF2 single point (75 atoms): 107 s on 16 vCPUs (AMD EPYC).", "vdW-DF2 relaxation (75 atoms): 928 s on 8 vCPUs (AMD EPYC).", "vdW-DF2 single point (75 atoms): 136 s on 16 vCPUs (AMD EPYC)."]}